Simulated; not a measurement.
{"formula": "LaRh2GeP", "space_group": "P4/nmm", "property": "orbital make-up of the electronic states", "method": {"name": "r²SCAN, with Löwdin's projections of the states", "program": "our DFT code", "known_error": "In our tests on 61 crystals, our DFT code and VASP agreed within 0.05 eV on a centre and 1 point on a share nine times in ten, but another choice of orbitals often changes a share by 10 to 60% of itself, and typically moves a centre by 0.1 eV, or by 0.3 for an early metal's d and 0.7 for a metal's p."}, "notes": ["Our DFT code projects the states on free atoms' orbitals, made orthogonal by Löwdin's method, and our own script averages over energy, so counts and shares are approximate.", "A shell's centre is the mean energy of the middle 80% of its filled states, over all its element's atoms, and its marks are the means around their 10% and 90% points. Its count includes its share of the bonds, so a formally empty shell has one too.", "Energies are from the Fermi level, and states are counted down to −12 eV, or −17 for La 5d, Ge 4s, Ge 4p and P 3p. A shell may have gaps between its marks, so its centre is a mean and needn't be a level. Weight in a distant band can pull a mark far out, and the centre too.", "Densities of states are of both spins, and are converged to about 5%, except beside narrow peaks and in dips. Those at the Fermi level are averaged over about 0.1 eV, so beside a steep edge they take in its tail.", "The rest of the states lies in shells that aren't named, such as most elements' outer s, or in no orbital, as between the atoms. Most metals' empty p shells aren't projected on, so their neighbours' counts and shares take in part of that weight.", "The d shell of La is wide enough to take in part of the neighbours' states, so its weight in the filled states and at the Fermi level can be too high.", "The f shell of La is empty in the free atom, so its count is mixed in from other states, and its weight in the filled states and at the Fermi level depends much on the projection."], "values": {"filled_shells": {"La 5d": {"electrons_per_atom": 2.2, "centre_eV": -2.92, "lower_mark_eV": null, "upper_mark_eV": -0.4}, "La 4f": {"electrons_per_atom": 0.2, "centre_eV": -2.14, "lower_mark_eV": -5.6, "upper_mark_eV": -0.3}, "Rh 4d": {"electrons_per_atom": 8.3, "centre_eV": -3.04, "lower_mark_eV": -5.4, "upper_mark_eV": -1.2}, "Ge 4s": {"electrons_per_atom": 1.3, "centre_eV": -9.11, "lower_mark_eV": -10.9, "upper_mark_eV": -3.9}, "Ge 4p": {"electrons_per_atom": 2.7, "centre_eV": -3.55, "lower_mark_eV": null, "upper_mark_eV": -0.6}, "P 3p": {"electrons_per_atom": 3.5, "centre_eV": -4.62, "lower_mark_eV": -6.0, "upper_mark_eV": -1.2}}, "states_at_the_fermi_level_per_eV_per_atom": 0.56, "mean_states_per_eV_per_atom_in_ranges_from_the_fermi_level": {"−1.5 to 0 eV": 0.57, "−0.3 to 0 eV": 0.49, "0 to 0.3 eV": 0.76, "0 to 1.5 eV": 0.45}, "shares_at_the_fermi_level_percent": {"Rh 4d": 46, "La 5d": 20, "P 3p": 14, "Ge 4p": 10, "La 4f": 3, "Ge 4s": 2, "the rest": 5}, "states_at_the_fermi_level_per_eV_per_atom_of_its_element": {"La 5d": 0.58, "La 4f": 0.075, "Rh 4d": 0.65, "Ge 4s": 0.049, "Ge 4p": 0.28, "P 3p": 0.4}}, "structure": {"origin_choice": 2, "cell": {"a": 4.172, "c": 10.098}, "sites": [["La", "2c", 0.25, 0.25, 0.2497], ["Rh", "2a", 0.75, 0.25, 0], ["Rh", "2c", 0.25, 0.25, 0.6379], ["Ge", "2b", 0.75, 0.25, 0.5], ["P", "2c", 0.25, 0.25, 0.8693]], "relaxed_in": "r²SCAN", "starting_structure": "a calculated one, made by putting other elements into a structure from the Materials Project or the Crystallography Open Database and relaxing it with the learned potential PET-OMat"}, "ground_state": {"method": "r²SCAN", "program": "our DFT code", "energy_above_hull_meV_per_atom": 22, "magnetic_order": "none"}, "notes_on_the_results": {"notes": ["Part of La 5d lies far down, among the s bands, which pull its lower mark down to −8.7 eV, so that isn't given as a value.", "Part of Ge 4p lies far down, among the s bands, which pull its lower mark down to −7.7 eV, so that isn't given as a value.", "Within 1.5 eV of the Fermi level the density of states, per eV and atom and averaged over about 0.1 eV, is highest (0.84) at +0.20 eV. Within 1.5 eV of the Fermi level it is lowest (0.29) at the upper end of that range."]}, "run_times": {"this_property": ["Our DFT code, r²SCAN single point with density of states (10 atoms, 324 k-points, 1,792-point k-mesh for the density of states): 23 s on 16 vCPUs (AMD EPYC)."]}}